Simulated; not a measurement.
{"formula": "MnH2CPO6", "space_group": "C2/m", "property": "phonon spectrum", "method": {"name": "harmonic phonons by finite displacements in r²SCAN+U", "program": "The DFT code for the forces and phonopy 4.13 for the interpolation, with our own scripts for the force constants and sums", "known_error": "In our tests of r²SCAN on magnetic insulators, mostly with a U, the highest optical frequency at Γ, without any longitudinal shift, was typically 1% from the measured one and at worst 35% (17 crystals), and the entropy, which lacks the spins' part, up to 22% too low (4)."}, "notes": ["The force constants are from frozen waves at 6 distinct wavevectors, on a superlattice that is at least 11 Å across.", "The LO–TO splitting is from Born charges and ε∞ found by perturbation theory with PBEsol+U, on the crystal as relaxed in PBEsol+U, with a U of 3.9 eV on Mn, so the longitudinal modes and the highest frequency are less sure than the rest.", "The optical frequencies at Γ are without the shift of the longitudinal modes.", "The sums over the modes are given whether or not the crystal survives to each temperature, and leave out anharmonicity, thermal expansion and the spins' part.", "An instability between the calculated wavevectors could be missed, as could a weak one to a uniform strain.", "The Debye temperature is that of a Debye spectrum with the same mean frequency, and can lie far from the usual one, which rests on the sound waves.", "The dispersion's lines are in the reciprocal axes of the conventional cell, and run from Γ up to the wave that doubles the primitive cell. A point with * is interpolated, which is least sure for the lowest branches, and can make a real mode imaginary. At ζ = 0 the longitudinal modes have their shift for that direction.", "Wavevectors q are in the reciprocal axes of the conventional cell. After ≡ comes the shortest equivalent one.", "The remaining notes are on the crystal's structure and ground state.", "In our tests on oxides of divalent Mn or Ni, the gap in r²SCAN with a U was mostly too narrow, by up to 1.8 eV.", "r²SCAN+U can choose the wrong magnetic order, or give one to a crystal that really has none."], "caution": "Some of these results are doubtful; see the notes after them.", "structure": {"cell": {"a": 5.999, "b": 15.053, "c": 5.517, "beta": 111.87}, "sites": [["Mn", "4g", 0, 0.1922, 0], ["H", "8j", 0.2213, 0.4049, 0.3228], ["C", "4i", 0.103, 0, 0.9478], ["P", "4h", 0, 0.329, 0.5], ["O", "8j", 0.1114, 0.2758, 0.7503], ["O", "8j", 0.1787, 0.0744, 0.9106], ["O", "8j", 0.2084, 0.39, 0.4926]], "relaxed_in": "r²SCAN+U (U = 1.7 eV on Mn)", "starting_structure": "a measured one from the Crystallography Open Database"}, "values": {"has_imaginary_modes": null, "highest_frequency_cm-1": 3280, "optical_frequencies_at_gamma_cm-1": [68, 111, 111, 127, 133, 138, 145, 146, 157, 163, 169, 184, 186, 204, 215, 220, 232, 233, 238, 239, 253, 276, 344, 361, 409, 409, 457, 477, 503, 508, 514, 515, 534, 560, 568, 610, 715, 727, 741, 768, 814, 852, 914, 919, 926, 969, 991, 1031, 1092, 1099, 1113, 1136, 1145, 1164, 1171, 1354, 1477, 1635, 1671, 3109, 3125, 3133, 3180], "highest_longitudinal_frequency_at_gamma_cm-1": 3280, "frequencies_at_zone_boundary_cm-1": {"q = (1, 0, 0) ≡ (0, 1, 0)": [17, 44, 76, 92, 104, 104, 110, 111, 137, 147, 149, 157, 161, 168, 170, 195, 209, 211, 237, 237, 239, 250, 252, 252, 269, 344, 366, 386, 442, 448, 483, 489, 515, 523, 526, 538, 554, 574, 610, 719, 731, 738, 774, 813, 852, 915, 918, 927, 965, 997, 1084, 1095, 1107, 1116, 1141, 1155, 1162, 1164, 1356, 1477, 1633, 1741, 3109, 3125, 3154, 3182], "q = (0, 0, 1/2)": [61, 67, 87, 90, 104, 126, 127, 133, 136, 140, 145, 149, 157, 157, 189, 204, 213, 219, 227, 245, 248, 251, 255, 261, 265, 347, 363, 416, 420, 431, 495, 502, 504, 510, 519, 521, 553, 573, 610, 721, 723, 744, 768, 814, 852, 917, 917, 924, 968, 993, 1042, 1055, 1094, 1129, 1143, 1154, 1160, 1235, 1360, 1478, 1641, 1641, 3114, 3141, 3175, 3207], "q = (1/2, 1/2, 0)": [68, 73, 83, 99, 100, 101, 107, 133, 136, 141, 142, 156, 164, 166, 187, 203, 211, 211, 215, 230, 232, 247, 257, 263, 278, 348, 354, 416, 427, 431, 491, 497, 502, 511, 522, 528, 573, 588, 614, 704, 722, 735, 780, 834, 854, 913, 917, 922, 983, 1026, 1043, 1054, 1119, 1124, 1133, 1147, 1155, 1199, 1361, 1477, 1649, 1658, 3105, 3141, 3156, 3162], "q = (1/2, 1/2, 1/2)": [73, 79, 82, 86, 95, 104, 106, 130, 141, 141, 156, 161, 170, 175, 179, 201, 202, 209, 216, 231, 240, 247, 250, 262, 275, 349, 357, 416, 431, 434, 485, 496, 502, 518, 525, 531, 562, 564, 611, 702, 738, 741, 759, 843, 853, 912, 917, 921, 985, 1016, 1034, 1050, 1112, 1114, 1128, 1155, 1185, 1197, 1364, 1477, 1638, 1648, 3111, 3131, 3152, 3241], "q = (1, 0, 1/2) ≡ (0, 1, 1/2)": [77, 79, 87, 91, 101, 114, 117, 118, 130, 149, 151, 151, 156, 165, 180, 187, 211, 216, 224, 228, 241, 258, 267, 276, 283, 350, 365, 410, 420, 435, 491, 496, 511, 513, 518, 522, 550, 576, 613, 724, 727, 747, 764, 819, 852, 914, 921, 923, 965, 997, 1028, 1076, 1098, 1119, 1126, 1160, 1171, 1225, 1361, 1478, 1642, 1650, 3116, 3151, 3163, 3196]}, "dispersion_cm-1": {"(ζ, 0, 0)": {"ζ = 0": [0, 0, 0, 68, 111, 113, 127, 133, 142, 145, 147, 157, 163, 169, 184, 186, 211, 215, 229, 232, 238, 239, 253, 261, 276, 345, 361, 409, 409, 457, 480, 508, 514, 515, 526, 534, 568, 578, 610, 715, 727, 743, 768, 839, 852, 914, 919, 926, 969, 1020, 1031, 1092, 1111, 1113, 1136, 1145, 1164, 1203, 1360, 1477, 1635, 1671, 3109, 3133, 3152, 3180], "ζ = 1/2*": [66, 73, 83, 96, 99, 105, 115, 117, 133, 140, 159, 162, 165, 165, 184, 188, 209, 211, 224, 225, 244, 246, 259, 260, 275, 348, 354, 416, 427, 431, 492, 494, 505, 511, 521, 529, 573, 589, 614, 704, 723, 735, 780, 834, 854, 913, 917, 923, 983, 1031, 1036, 1057, 1118, 1125, 1132, 1148, 1154, 1199, 1361, 1477, 1647, 1659, 3105, 3141, 3155, 3163], "ζ = 1": [17, 44, 76, 92, 104, 104, 110, 111, 137, 147, 149, 157, 161, 168, 170, 195, 209, 211, 237, 237, 239, 250, 252, 252, 269, 344, 366, 386, 442, 448, 483, 489, 515, 523, 526, 538, 554, 574, 610, 719, 731, 738, 774, 813, 852, 915, 918, 927, 965, 997, 1084, 1095, 1107, 1116, 1141, 1155, 1162, 1164, 1356, 1477, 1633, 1741, 3109, 3125, 3154, 3182]}, "(0, ζ, 0)": {"ζ = 0": [0, 0, 0, 68, 111, 111, 127, 133, 138, 145, 146, 157, 168, 169, 184, 189, 204, 215, 220, 232, 233, 238, 239, 276, 289, 345, 361, 409, 410, 460, 477, 503, 514, 515, 528, 534, 560, 568, 610, 715, 732, 741, 768, 815, 852, 914, 919, 926, 969, 991, 1092, 1099, 1099, 1113, 1142, 1145, 1164, 1171, 1354, 1477, 1635, 1736, 3109, 3125, 3161, 3180], "ζ = 1/2*": [9, 30, 62, 73, 99, 109, 120, 123, 137, 146, 150, 160, 165, 165, 174, 204, 206, 211, 227, 231, 232, 239, 248, 269, 281, 345, 363, 393, 428, 456, 479, 495, 515, 519, 526, 536, 557, 571, 610, 717, 731, 740, 771, 814, 852, 914, 918, 927, 967, 994, 1087, 1097, 1104, 1115, 1141, 1149, 1164, 1168, 1355, 1477, 1634, 1738, 3109, 3125, 3158, 3181], "ζ = 1": [17, 44, 76, 92, 104, 104, 110, 111, 137, 147, 149, 157, 161, 168, 170, 195, 209, 211, 237, 237, 239, 250, 252, 252, 269, 344, 366, 386, 442, 448, 483, 489, 515, 523, 526, 538, 554, 574, 610, 719, 731, 738, 774, 813, 852, 915, 918, 927, 965, 997, 1084, 1095, 1107, 1116, 1141, 1155, 1162, 1164, 1356, 1477, 1633, 1741, 3109, 3125, 3154, 3182]}, "(0, 0, ζ)": {"ζ = 0": [0, 0, 0, 68, 111, 111, 127, 133, 143, 145, 157, 158, 163, 169, 184, 186, 209, 215, 232, 233, 238, 239, 253, 272, 276, 345, 361, 409, 409, 457, 486, 505, 508, 514, 515, 534, 560, 568, 610, 715, 727, 741, 768, 817, 852, 914, 919, 926, 969, 993, 1031, 1092, 1113, 1136, 1138, 1145, 1164, 1198, 1360, 1477, 1635, 1671, 3109, 3133, 3180, 3208], "ζ = 1/4*": [35, 64, 69, 87, 106, 106, 121, 130, 130, 137, 144, 158, 170, 171, 181, 200, 210, 224, 230, 240, 243, 243, 252, 266, 269, 346, 363, 409, 412, 450, 491, 504, 504, 513, 516, 529, 557, 571, 610, 717, 726, 742, 768, 816, 852, 916, 918, 924, 969, 993, 1036, 1072, 1104, 1129, 1141, 1152, 1161, 1220, 1360, 1477, 1637, 1657, 3112, 3137, 3177, 3207], "ζ = 1/2": [61, 67, 87, 90, 104, 126, 127, 133, 136, 140, 145, 149, 157, 157, 189, 204, 213, 219, 227, 245, 248, 251, 255, 261, 265, 347, 363, 416, 420, 431, 495, 502, 504, 510, 519, 521, 553, 573, 610, 721, 723, 744, 768, 814, 852, 917, 917, 924, 968, 993, 1042, 1055, 1094, 1129, 1143, 1154, 1160, 1235, 1360, 1478, 1641, 1641, 3114, 3141, 3175, 3207]}}, "density_of_states": {"bin_width_cm-1": 200, "percent_of_modes": [24, 17, 16, 8, 9, 12, 2, 2, 3, 0, 0, 0, 0, 0, 0, 5, 1]}, "mean_frequency_cm-1": 729, "mean_frequency_by_element_cm-1": {"Mn": 182, "H": 1596, "C": 976, "P": 635, "O": 505}, "debye_temperature_of_the_mean_frequency_K": 1398, "widest_gap_cm-1": 1364, "branch_groups": [{"branches": 25, "range_cm-1": [0, 289], "kinetic_energy_percent": {"O": 63, "Mn": 24}}, {"branches": 2, "range_cm-1": [342, 366], "kinetic_energy_percent": {"O": 95}}, {"branches": 3, "range_cm-1": [386, 460], "kinetic_energy_percent": {"O": 91}}, {"branches": 6, "range_cm-1": [477, 538], "kinetic_energy_percent": {"O": 70, "P": 14, "C": 12}}, {"branches": 2, "range_cm-1": [550, 591], "kinetic_energy_percent": {"O": 73, "P": 22}}, {"branches": 1, "range_cm-1": [610, 617], "kinetic_energy_percent": {"O": 83, "C": 16}}, {"branches": 3, "range_cm-1": [702, 747], "kinetic_energy_percent": {"H": 82, "O": 13}}, {"branches": 1, "range_cm-1": [755, 784], "kinetic_energy_percent": {"H": 85}}, {"branches": 2, "range_cm-1": [813, 855], "kinetic_energy_percent": {"C": 50, "O": 28, "H": 21}}, {"branches": 3, "range_cm-1": [912, 927], "kinetic_energy_percent": {"O": 84}}, {"branches": 1, "range_cm-1": [965, 985], "kinetic_energy_percent": {"O": 57, "P": 29, "H": 13}}, {"branches": 9, "range_cm-1": [991, 1235], "kinetic_energy_percent": {"H": 40, "O": 36, "P": 24}}, {"branches": 1, "range_cm-1": [1354, 1368], "kinetic_energy_percent": {"O": 54, "C": 45}}, {"branches": 1, "range_cm-1": [1477, 1478], "kinetic_energy_percent": {"C": 65, "O": 35}}, {"branches": 2, "range_cm-1": [1633, 1741], "kinetic_energy_percent": {"C": 72, "O": 27}}, {"branches": 1, "range_cm-1": [3105, 3116], "kinetic_energy_percent": {"H": 93}}, {"branches": 3, "range_cm-1": [3125, 3280], "kinetic_energy_percent": {"H": 93}}], "zero_point_energy_meV_per_atom": 135.5, "vibrational_free_energy_meV_per_atom": {"50 K": 135, "100 K": 134, "200 K": 126, "298 K": 114, "600 K": 47, "1000 K": -87}, "vibrational_entropy_J_per_K_mol_atoms": {"50 K": 1.2, "100 K": 4.2, "200 K": 10.1, "298 K": 15.0, "600 K": 26.7, "1000 K": 37.3}, "isochoric_heat_capacity_J_per_K_mol_atoms": {"50 K": 2.6, "100 K": 6.3, "200 K": 10.9, "298 K": 14.0, "600 K": 19.3, "1000 K": 21.9}, "isochoric_specific_heat_at_298_K_J_per_g_K": 0.785, "mean_on_site_force_constant_N_per_m": {"Mn": 133, "H": 219, "C": 893, "P": 1047, "O": 424}, "rms_displacement_along_one_axis_at_298_K_Å": null, "rms_displacement_along_one_axis_at_0_K_Å": null, "rms_displacement_by_axis_at_298_K_Å": null}, "ground_state": {"method": "r²SCAN+U", "program": "dft", "energy_above_hull_meV_per_atom": 25, "magnetic_order": "antiferromagnetic"}, "notes_on_the_results": {"notes": ["The zone's boundary is listed only where a wave doubles the cell. The softest mode there has 46% of its kinetic energy on O, 36% on Mn and 17% on P.", "A mode at Γ or on the zone's boundary is too soft, beside the calculation's noise, to be sure of its frequency or that it's real, so the displacements are unsettled and may be far off, and the sums at 50 to 200 K are less sure than the rest.", "The forces are those of its calculated antiferromagnetic order at 0 K."]}, "run_times": {"this_property": ["r²SCAN+U single point, 159 runs (spin-polarised): from 16 s (44 atoms, 48 k-points) to 63 s (88 atoms, 24 k-points) on 16 vCPUs, summing to 92 min.", "PBEsol+U single point, 2 runs (44 atoms, spin-polarised): 7 s (24 k-points) and 22 s (90 k-points) on 16 vCPUs (AMD EPYC).", "PBEsol+U relaxation (44 atoms, 24 k-points, spin-polarised, 9 steps): 18 s on 16 vCPUs (AMD EPYC).", "PBEsol+U single point with band energies, 2 runs (44 atoms, 90 k-points, spin-polarised): 29 s (bands at 46 k-points) and 46 s (bands at 26 k-points) on 16 vCPUs.", "PBEsol+U DFPT permittivity and Born charges with their ground state (44 atoms, 24 k-points, further k-points of its own for the field's response, spin-polarised): 46 s on 16 vCPUs (AMD EPYC).", "phonopy, phonon spectrum and thermal properties from given force constants (22 atoms): 11 s on 4 vCPUs (AMD EPYC).", "phonopy, phonon density of states from given force constants (22 atoms): 6 s on 4 vCPUs (AMD EPYC).", "phonopy, phonon dispersion from given force constants (22 atoms): 2 s on 4 vCPUs (AMD EPYC).", "Together these used 25 vCPU-hours."]}}